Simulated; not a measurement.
{"formula": "C8H28Cl8N4O2Sn", "space_group": "P-1", "property": "electric field gradients and quadrupole couplings", "method": {"name": "r²SCAN+rVV10", "program": "dft", "known_error": "In our tests on 74 crystals, 83 quadrupole couplings of various elements lay typically 10% from the measured ones, and within 25% four times in five, though small ones can be far off."}, "notes": ["The gradients are for atoms at rest. Vzz is the tensor's principal value of largest size. A coupling is the size of eQVzz/h, for the isotope's tabulated quadrupole moment Q (Stone, IAEA, INDC(NDS)-0833, 2021). A site's number counts its element's sites in the structure's order.", "Spin–orbit coupling is left out, which can move the gradients at and beside Sn. In our tests it moved some heavy elements' by next to nothing, and Bi's in Bi₂Se₃ by over half.", "Our tests had no ²H, and no ¹⁴N in a molecule. Where water or a CH₃, NH₃ or NH₄ group turns, a measured coupling is an average, and can be far smaller.", "The remaining notes are on the crystal's structure and ground state.", "In a crystal of molecules, the gap in r²SCAN+rVV10 was typically 35 to 45% narrower than by G₀W₀ in our tests."], "caution": "Some of these results are doubtful; see the notes after them.", "structure": {"cell": {"a": 6.899, "b": 7.24, "c": 11.872, "alpha": 94.05, "beta": 100.26, "gamma": 116.38}, "sites": [["N", "2i", 0.2239, 0.1121, 0.5756], ["N", "2i", 0.2961, 0.6218, 0.1601], ["H", "2i", 0.0328, 0.9003, 0.348], ["H", "2i", 0.0715, 0.926, 0.6958], ["H", "2i", 0.1204, 0.5941, 0.395], ["H", "2i", 0.1082, 0.5776, 0.6764], ["H", "2i", 0.0996, 0.3004, 0.4975], ["H", "2i", 0.1654, 0.546, 0.1998], ["H", "2i", 0.2416, 0.6791, 0.091], ["H", "2i", 0.2846, 0.0081, 0.5529], ["H", "2i", 0.3015, 0.2673, 0.4347], ["H", "2i", 0.3406, 0.5158, 0.1265], ["H", "2i", 0.3306, 0.3739, 0.7046], ["H", "2i", 0.4025, 0.1027, 0.8024], ["H", "2i", 0.4146, 0.8852, 0.2871], ["H", "2i", 0.4763, 0.6103, 0.3808], ["Sn", "1a", 0, 0, 0], ["C", "2i", 0.0232, 0.9898, 0.6218], ["C", "2i", 0.1553, 0.189, 0.4697], ["C", "2i", 0.4053, 0.2887, 0.6654], ["C", "2i", 0.4835, 0.7968, 0.2457], ["O", "2i", 0.0309, 0.5346, 0.3152], ["Cl", "2i", 0.1955, 0.3062, 0.9118], ["Cl", "2i", 0.1992, 0.8249, 0.9284], ["Cl", "2i", 0.2951, 0.1642, 0.1783], ["Cl", "2i", 0.3348, 0.7467, 0.5561]], "relaxed_in": "r²SCAN+rVV10", "starting_structure": "a measured one from the Crystallography Open Database"}, "values": {"sites": {"N1": {"Vzz_1e21_V_per_m2": -2.56, "asymmetry": 0.26, "isotope": "14N", "quadrupole_coupling_size_MHz": 1.27, "highest_NQR_line_MHz": 1.03}, "N2": {"Vzz_1e21_V_per_m2": 2.41, "asymmetry": 0.61, "isotope": "14N", "quadrupole_coupling_size_MHz": 1.19, "highest_NQR_line_MHz": 1.08}, "H1": {"Vzz_1e21_V_per_m2": 2.57, "asymmetry": 0.07, "isotope": "2H", "quadrupole_coupling_size_MHz": 0.178, "highest_NQR_line_MHz": 0.137}, "H2": {"Vzz_1e21_V_per_m2": 2.65, "asymmetry": 0.08, "isotope": "2H", "quadrupole_coupling_size_MHz": 0.183, "highest_NQR_line_MHz": 0.141}, "H3": {"Vzz_1e21_V_per_m2": 3.49, "asymmetry": 0.13, "isotope": "2H", "quadrupole_coupling_size_MHz": 0.241, "highest_NQR_line_MHz": 0.189}, "H4": {"Vzz_1e21_V_per_m2": 3.96, "asymmetry": 0.1, "isotope": "2H", "quadrupole_coupling_size_MHz": 0.274, "highest_NQR_line_MHz": 0.212}, "H5": {"Vzz_1e21_V_per_m2": 2.61, "asymmetry": 0.09, "isotope": "2H", "quadrupole_coupling_size_MHz": 0.18, "highest_NQR_line_MHz": 0.139}, "H6": {"Vzz_1e21_V_per_m2": 2.41, "asymmetry": 0.02, "isotope": "2H", "quadrupole_coupling_size_MHz": 0.167, "highest_NQR_line_MHz": 0.126}, "H7": {"Vzz_1e21_V_per_m2": 2.88, "asymmetry": 0.04, "isotope": "2H", "quadrupole_coupling_size_MHz": 0.199, "highest_NQR_line_MHz": 0.151}, "H8": {"Vzz_1e21_V_per_m2": 2.2, "asymmetry": 0.06, "isotope": "2H", "quadrupole_coupling_size_MHz": 0.152, "highest_NQR_line_MHz": 0.116}, "H9": {"Vzz_1e21_V_per_m2": 2.61, "asymmetry": 0.07, "isotope": "2H", "quadrupole_coupling_size_MHz": 0.18, "highest_NQR_line_MHz": 0.138}, "H10": {"Vzz_1e21_V_per_m2": 3.07, "asymmetry": 0.05, "isotope": "2H", "quadrupole_coupling_size_MHz": 0.212, "highest_NQR_line_MHz": 0.161}, "H11": {"Vzz_1e21_V_per_m2": 2.6, "asymmetry": 0.09, "isotope": "2H", "quadrupole_coupling_size_MHz": 0.18, "highest_NQR_line_MHz": 0.139}, "H12": {"Vzz_1e21_V_per_m2": 2.61, "asymmetry": 0.1, "isotope": "2H", "quadrupole_coupling_size_MHz": 0.181, "highest_NQR_line_MHz": 0.14}, "H13": {"Vzz_1e21_V_per_m2": 2.64, "asymmetry": 0.08, "isotope": "2H", "quadrupole_coupling_size_MHz": 0.182, "highest_NQR_line_MHz": 0.14}, "H14": {"Vzz_1e21_V_per_m2": 2.67, "asymmetry": 0.09, "isotope": "2H", "quadrupole_coupling_size_MHz": 0.184, "highest_NQR_line_MHz": 0.142}, "Sn": {"Vzz_1e21_V_per_m2": -1.05, "asymmetry": 0.72}, "C1": {"Vzz_1e21_V_per_m2": 3.83, "asymmetry": 0.33}, "C2": {"Vzz_1e21_V_per_m2": 3.95, "asymmetry": 0.4}, "C3": {"Vzz_1e21_V_per_m2": 3.95, "asymmetry": 0.32}, "C4": {"Vzz_1e21_V_per_m2": 3.77, "asymmetry": 0.48}, "O": {"Vzz_1e21_V_per_m2": -13.8, "asymmetry": 0.82, "isotope": "17O", "quadrupole_coupling_size_MHz": 8.55, "highest_NQR_line_MHz": 2.33}, "Cl1": {"Vzz_1e21_V_per_m2": 16.8, "asymmetry": 0.06, "Vzz_axis": "towards a neighbouring Sn", "isotope": "35Cl", "quadrupole_coupling_size_MHz": 33.1, "highest_NQR_line_MHz": 16.6}, "Cl2": {"Vzz_1e21_V_per_m2": 15.8, "asymmetry": 0.29, "Vzz_axis": "towards a neighbouring Sn", "isotope": "35Cl", "quadrupole_coupling_size_MHz": 31.3, "highest_NQR_line_MHz": 15.9}, "Cl3": {"Vzz_1e21_V_per_m2": 17.0, "asymmetry": 0.12, "Vzz_axis": "towards a neighbouring Sn", "isotope": "35Cl", "quadrupole_coupling_size_MHz": 33.5, "highest_NQR_line_MHz": 16.8}, "Cl4": {"Vzz_1e21_V_per_m2": -1.21, "asymmetry": 0.86, "Vzz_axis": "at 59° to the line to its nearest atom, an H", "isotope": "35Cl", "quadrupole_coupling_size_MHz": 2.4, "highest_NQR_line_MHz": 1.34}}}, "ground_state": {"method": "r²SCAN+rVV10", "program": "dft", "energy_above_hull_meV_per_atom": 93, "magnetic_order": "none"}, "notes_on_the_results": {"notes": ["By Löwdin's projections, Cl1's p orbital along the axis of Vzz holds 1.64 electrons, and the two across it 1.94 each on average; Cl2's p orbital along the axis of Vzz holds 1.64 electrons, and the two across it 1.93 each on average; Cl3's p orbital along the axis of Vzz holds 1.63 electrons, and the two across it 1.94 each on average. These counts move charge from anions to cations, so they compare only between sites with like neighbours, and to about 0.03 electron. In our tests such counts followed large changes of a gradient, but not always those of about 10%.", "Where the asymmetry is near 1, Vzz's sign and axis say little.", "The remaining notes are on the crystal's structure and ground state.", "Its volume ends 5% smaller than in the measured structure from which it began. The calculation leaves out thermal and zero-point expansion."]}, "run_times": {"this_property": ["r²SCAN+rVV10 single point with electric field gradients (51 atoms, 90 k-points): 18 s on 16 vCPUs (AMD EPYC).", "r²SCAN+rVV10 single point (51 atoms, 90 k-points): 35 s on 16 vCPUs (AMD EPYC).", "Together these used 14 vCPU-minutes."]}}